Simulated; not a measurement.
{"formula": "Sc4IrCu3", "space_group": "P4/mmm", "property": "electric field gradients and quadrupole couplings", "method": {"name": "r²SCAN", "program": "dft", "known_error": "These runs use's own PAW data, which differ from the ground state's."}, "notes": ["The gradients are for atoms at rest. Vzz is the tensor's principal value of largest size. A coupling is the size of eQVzz/h, for the isotope's tabulated quadrupole moment Q (Stone, IAEA, INDC(NDS)-0833, 2021). A site's number counts its element's sites in the structure's order.", "Spin–orbit coupling is left out, which can move the gradients at and beside Ir. In our tests it moved some heavy elements' by next to nothing, and Bi's in Bi₂Se₃ by over half."], "caution": "Some of these results are doubtful; see the notes after them.", "structure": {"cell": {"a": 4.557, "c": 6.493}, "sites": [["Sc", "4i", 0, 0.5, 0.2468], ["Ir", "1a", 0, 0, 0], ["Cu", "1b", 0, 0, 0.5], ["Cu", "1c", 0.5, 0.5, 0], ["Cu", "1d", 0.5, 0.5, 0.5]], "relaxed_in": "r²SCAN", "starting_structure": "a calculated one from the Alexandria database"}, "values": {"sites": {"Sc": {"Vzz_1e21_V_per_m2": 1.17, "asymmetry": 0.62, "isotope": "45Sc", "quadrupole_coupling_size_MHz": 6.24, "highest_NQR_line_MHz": 1.28}, "Ir": {"Vzz_1e21_V_per_m2": -1.02, "asymmetry": 0.0, "Vzz_axis": "along c", "isotope": "191Ir", "quadrupole_coupling_size_MHz": 20.0, "highest_NQR_line_MHz": 10.0}, "Cu1": {"Vzz_1e21_V_per_m2": 0.27, "asymmetry": 0.0, "isotope": "63Cu", "quadrupole_coupling_size_MHz": 1.44, "highest_NQR_line_MHz": 0.721}, "Cu2": {"Vzz_1e21_V_per_m2": 0.31, "asymmetry": 0.0, "isotope": "63Cu", "quadrupole_coupling_size_MHz": 1.67, "highest_NQR_line_MHz": 0.837}, "Cu3": {"Vzz_1e21_V_per_m2": -0.06, "asymmetry": 0.0, "isotope": "63Cu", "quadrupole_coupling_size_MHz": 0.334, "highest_NQR_line_MHz": 0.167}}}, "ground_state": {"method": "r²SCAN", "program": "dft", "energy_above_hull_meV_per_atom": 10, "magnetic_order": "none"}, "notes_on_the_results": {"notes": ["At Ir, a coarser mesh of k-points changes the gradient by 6%.", "By Löwdin's projections in the DFT code, Ir's d orbitals hold 8.17 electrons, and dxy + dx²−y² − (dxz + dyz)/2 − dz² is −0.04, with z along the axis of Vzz. These counts move charge from anions to cations, so they compare only between sites with like neighbours, and to about 0.03 electron. A positive imbalance makes Vzz more positive, but uneven p orbitals, which aren't counted, often outweigh it.", "The gradient at Ir is less sure than the known error says.", "At Sc, Cu1, Cu2 and Cu3, a coarser mesh of k-points may change the gradient by up to a quarter, or by 0.04 × 10²¹ V/m² where it is small.", "The remaining notes are on the crystal's structure and ground state.", "The crystal lies 10 meV per atom above another structure of this formula, one built by analogy with a form of Sc₄Cu₃Ga, in space group R-3m."]}, "run_times": {"this_property": ["r²SCAN single point with electric field gradients (8 atoms, 2,916 k-points): 72 s on 4 vCPUs (Intel Xeon).", "r²SCAN single point with electric field gradients on a coarser k-mesh as a check (8 atoms, 1,372 k-points): 32 s on 4 vCPUs (Intel Xeon).", "r²SCAN single point (8 atoms, 640 k-points): 25 s on 4 vCPUs (AMD EPYC).", "Together these used 8.6 vCPU-minutes."]}}